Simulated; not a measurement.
{"formula": "Cd2GeS4", "space_group": "I-42m", "property": "relaxed structure and formation energy", "method": {"name": "r²SCAN+rVV10", "program": "dft"}, "notes": ["A learned potential took the relaxation's first steps, and DFT finished it. No distortion of lower symmetry was looked for, except any that an order of spins or orbitals brings, so the crystal may be unstable against one.", "The hull is built from a list of measured and predicted phases of these elements, in the same method. Most of those were relaxed by a learned potential and then loosely by DFT, which in a few left the potential's cell as it was.", "The formation energy is relative to hcp Cd, diamond Ge and orthorhombic S₈.", "Our list of phases has no other structure of this formula, so none was compared.", "The gap in r²SCAN+rVV10 is typically 20 to 30% too narrow, by our tests."], "values": {"formation_energy_eV_per_atom": -0.626, "energy_above_hull_meV_per_atom": 6, "cohesive_energy_eV_per_atom": 3.34, "band_gap_eV": 2.44, "gap_is_direct": false, "least_direct_gap_eV": 2.64, "density_g_per_cm3": 4.08, "volume_Å3_per_atom": 24.77, "magnetic_order": "none", "dimensions_of_bonding": 3, "is_polar": false, "nearest_neighbours_Å": {"Ge–S": 2.22, "Cd–S": 2.53}, "neighbours": {"Cd": "4 S at 2.53 Å [CdS₄ tetrahedron]", "Ge": "4 S at 2.22 Å [GeS₄ tetrahedron, angles 103 to 124°]", "S": "1 Ge at 2.22 Å and 2 Cd at 2.53 Å"}, "shortest_distances_of_other_pairs_Å": {"Cd–Ge": 3.86}, "lowest_mixture_of_other_formulas": [{"formula": "Cd4GeS6", "space_group": "Cc", "share_of_atoms": 0.786, "formation_energy_eV_per_atom": -0.694, "structure_is_from": "the Materials Project"}, {"formula": "GeS2", "space_group": "I-42d", "share_of_atoms": 0.214, "formation_energy_eV_per_atom": -0.399, "structure_is_from": "the Materials Project"}], "energy_above_that_mixture_meV_per_atom": 6}, "structure": {"cell": {"a": 5.934, "c": 9.846}, "sites": [["Cd", "4d", 0, 0.5, 0.25], ["Ge", "2a", 0, 0, 0], ["S", "8i", 0.2329, 0.2329, 0.1065]], "relaxed_in": "r²SCAN+rVV10", "before_relaxation": {"source": "a calculated one, made by putting other elements into a structure from the Materials Project or the Crystallography Open Database and relaxing it with the learned potential PET-OMat", "space_group": "I-42m", "cell": {"a": 6.024, "c": 10.122}, "sites": [["Cd", "4d", 0, 0.5, 0.25], ["Ge", "2a", 0, 0, 0], ["S", "8i", 0.2294, 0.2294, 0.1086]]}}, "notes_on_the_results": {"notes": ["Through its 4 S, Cd shares corners with 4 Cd (Cd–S–Cd 112°) and 4 Ge. Through its 4 S, Ge shares corners with 8 Cd.", "The relaxed crystal is itself among the listed phases, one built by analogy.", "No moments survive from a start with parallel spins.", "The band gap is indirect, from the zone-boundary point k = (0.5, 0.5, 0) to Γ. The least direct gap lies at Γ. Here k is in the reciprocal axes of the conventional cell."], "on_the_method": {"known_error": "On compounds with a large volume per atom in our tests, it missed measured formation enthalpies by 0.06 eV per atom and volumes by 1.7% on average. Its competing phases and elements may have used any of our builds. Put on one zero, their energies agreed within 0.13 meV per atom in nine of ten, but about one magnetic run in fifty ended in another state."}}, "run_times": {"relaxation_and_ground_state": ["The learned potential PET-MAD, first guess at the structure, which DFT may not use (7 atoms): 12 s on 4 vCPUs (AMD EPYC).", "r²SCAN+rVV10 single point, 2 runs (7 atoms): 9 s (245 k-points) and 12 s (75 k-points, spin-polarised) on 4 vCPUs (Intel Xeon 6975P-C).", "r²SCAN+rVV10 relaxation (7 atoms, 75 k-points, 5 steps): 15 s on 4 vCPUs (Intel Xeon 6975P-C).", "r²SCAN+rVV10 single point with band energies, 2 runs (7 atoms, 75 k-points): 10 s (bands at 14 k-points) and 38 s (bands at 60 k-points) on 4 vCPUs (Intel Xeon).", "Together these used 6.4 vCPU-minutes."]}}